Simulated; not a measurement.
{"formula": "Ca3AlSi3", "space_group": "C2/m", "property": "plasma frequency and Fermi velocity", "method": {"name": "r²SCAN", "program": "The DFT code and BoltzTraP2 26.3.1", "known_error": "In our tests on 28 metals, its plasma frequencies missed the measured ones by 13% in the median and were mostly too high, most of all in the magnets Fe and FeSn, at 1.7 and 2.6 times the measured."}, "notes": ["BoltzTraP2 interpolated the bands from 1403 irreducible k-points. The sums over the Fermi surface are at 300 K, without spin–orbit coupling. The plasma frequency is Drude's, unscreened. All electrons are taken to have one mean free path λ, which isn't calculated. Correlations that make electrons heavier are left out."], "structure": {"cell": {"a": 11.026, "b": 4.422, "c": 13.807, "beta": 109.73}, "sites": [["Ca", "4i", 0.0169, 0, 0.38], ["Ca", "4i", 0.1066, 0, 0.9242], ["Ca", "4i", 0.2324, 0, 0.2239], ["Al", "4i", 0.2764, 0, 0.6016], ["Si", "4i", 0.3471, 0, 0.4468], ["Si", "4i", 0.4023, 0, 0.9245], ["Si", "4i", 0.4714, 0, 0.774]], "relaxed_in": "r²SCAN", "starting_structure": "a calculated one from the Alexandria database"}, "values": {"plasma_frequency_eV": 1.6, "rms_fermi_velocity_1e5_m_per_s": 2.92, "resistivity_times_mean_free_path_1e-16_ohm_m2": 61.9, "lowest_plasma_frequency_eV": 1.32, "highest_plasma_frequency_eV": 1.88, "resistivity_times_mean_free_path_along_best_axis_1e-16_ohm_m2": 47.3, "resistivity_times_mean_free_path_along_worst_axis_1e-16_ohm_m2": 91.2}, "ground_state": {"method": "r²SCAN", "program": "dft", "energy_above_hull_meV_per_atom": 31, "magnetic_order": "none"}, "notes_on_the_results": {"notes": ["The plasma frequency is 1.88 eV along b, 1.55 at 3° from a and 1.32 at 3° from the normal to the ab plane, with a root mean square of 1.60. On their own k-mesh, these sums have 0.26 states per eV and atom at the Fermi level.", "The resistivity times λ is 47.3 × 10⁻¹⁶ Ω m² along b, 61.0 along a and 91.2 normal to the ab plane, with a harmonic mean of 61.9."]}, "run_times": {"this_property": ["r²SCAN single point with band energies, 7 runs (14 atoms, 144 k-points): from 11 s (bands at 82 k-points) to 30 s (bands at 1,403 k-points) on 16 vCPUs, summing to 2.5 min.", "BoltzTraP2, band interpolation and Boltzmann transport, 4 runs (14 atoms, 7 bands): from 2 s (82 irreducible k-points) to 8 s (1,403 irreducible k-points) on 4 vCPUs, summing to 17 s.", "Together these used 42 vCPU-minutes."]}}